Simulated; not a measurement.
{"formula": "PbTeO3", "space_group": "P4_1", "property": "orbital make-up of the electronic states", "method": {"name": "r²SCAN, with Löwdin's projections of the states", "program": "our DFT code", "known_error": "In our tests on 61 crystals, our DFT code and VASP agreed within 0.05 eV on a centre and 1 point on a share nine times in ten, but another choice of orbitals often changes a share by 10 to 60% of itself, and typically moves a centre by 0.1 eV, or by 0.3 for an early metal's d and 0.7 for a metal's p."}, "notes": ["Our DFT code projects the states on free atoms' orbitals, made orthogonal by Löwdin's method, and our own script averages over energy, so counts and shares are approximate.", "A shell's centre is the mean energy of the middle 80% of its filled states, over all its element's atoms, and its marks are the means around their 10% and 90% points. Its count includes its share of the bonds, so a formally empty shell has one too.", "What a shell has below the lowest energy that is counted, as in the 2s bands of N, O and F, is left out, so its count can be short.", "Energies are from the valence-band top, and states are counted down to −12 eV, or −17 for Pb 6s and Te 5s. A shell may have gaps between its marks, so its centre is a mean and needn't be a level. Weight in a distant band can pull a mark far out, and the centre too.", "The shares of the highest filled and the lowest empty state are means over any states that are degenerate with them. Those within 0.3 eV can differ, since a flatter band nearby can outweigh that state.", "The rest of the states lies in shells that aren't named, such as most elements' outer s, or in no orbital, as between the atoms.", "These states are calculated without spin–orbit coupling, which would split Pb 6p and Te 5p.", "The remaining notes are on the crystal's structure and ground state.", "The gap in r²SCAN is typically 20 to 30% too narrow, by our tests.", "With spin–orbit coupling a gap in r²SCAN is usually too narrow, so it needn't be nearer the real one than the gap without."], "values": {"filled_shells": {"Pb 6s": {"electrons_per_atom": 1.8, "centre_eV": -5.2, "lower_mark_eV": -7.7, "upper_mark_eV": -0.4}, "Pb 6p": {"electrons_per_atom": 1.0, "centre_eV": -3.0, "lower_mark_eV": -5.8, "upper_mark_eV": -0.7}, "Te 5s": {"electrons_per_atom": 1.3, "centre_eV": -8.17, "lower_mark_eV": -9.7, "upper_mark_eV": -1.0}, "Te 5p": {"electrons_per_atom": 2.0, "centre_eV": -3.94, "lower_mark_eV": -5.8, "upper_mark_eV": -1.1}, "O 2p": {"electrons_per_atom": 5.0, "centre_eV": -2.4, "lower_mark_eV": -5.8, "upper_mark_eV": -0.6}}, "shares_within_0.3_eV_of_the_valence_band_top_percent": {"O 2p": 68, "Pb 6s": 15, "Te 5p": 6, "Te 5s": 5, "Pb 6p": 4, "the rest": 3}, "shares_within_0.3_eV_of_the_conduction_band_bottom_percent": {"Pb 6p": 38, "Te 5p": 27, "O 2p": 15, "Te 5s": 3, "Pb 6s": 1, "the rest": 16}, "shares_of_the_highest_filled_state_percent": {"O 2p": 66, "Pb 6s": 16, "Te 5p": 7, "Te 5s": 6, "Pb 6p": 4, "the rest": 3}, "shares_of_the_lowest_empty_state_percent": {"Pb 6p": 39, "Te 5p": 25, "O 2p": 12, "Te 5s": 6, "Pb 6s": 3, "the rest": 15}}, "structure": {"cell": {"a": 5.363, "c": 11.998}, "sites": [["Pb", "4a", 0.2442, 0.2441, 0], ["Te", "4a", 0.2497, 0.2562, 0.4913], ["O", "4a", 0.018, 0.6143, 0.3387], ["O", "4a", 0.0634, 0.8801, 0.9521], ["O", "4a", 0.1215, 0.4773, 0.5976]], "relaxed_in": "r²SCAN", "starting_structure": "a calculated one from the Materials Project"}, "ground_state": {"method": "r²SCAN", "program": "our DFT code", "energy_above_hull_meV_per_atom": 0, "magnetic_order": "none"}, "run_times": {"this_property": ["Our DFT code, r²SCAN single point with density of states (20 atoms, 75 k-points, 605-point k-mesh for the density of states): 55 s on 16 vCPUs (AMD EPYC)."]}}